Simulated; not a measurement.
{"material": "amorphous SiO₂/largely crystalline HfO₂ with an oxide layer of In", "family": "dipole layers between amorphous silica and largely crystalline hafnia", "design": {"dopant": "In", "codopant": null, "share": 50}, "added_cations_1e14_per_cm2": {"In": 7.26}, "method": "Learned potentials made this structure. NEP89 quenched the two films, and PET-MAD relaxed them, and then, with every mass set to 25 u, melted the middle of the stack at 5000 K, held it at 3200 K for 4.5 ps, cooled it to 1400 K in 9 ps and then to 100 K, and relaxed it. r²SCAN at 500 eV (PAW, Γ point, dipole correction) then relaxed it for up to 12 steps, towards 0.12 eV/Å. Atoms tagged 0 stayed where the potentials put them, and those tagged 2 moved as one body. The undoped stacks' and crystalline oxides' values were calculated beforehand in the DFT code, with the same PAW files. A threshold shift is the vacuum step of a blank, which is the same stack with a layer of HfO₂, less this stack's.", "check_against_measurements": "This method missed its check: for six elements, differences between mean shifts were 0.32 V off, where 0.25 was allowed and predicting no change gives 0.44. That supports a large change's direction, and not its size. The other quantities are unchecked. No measured shift was compared for In.", "limits": "There is no silicon channel, gate metal or fixed charge, and the layer was put at the interface by hand. The potentials have no explicit long-range electrostatics. PET-MAD's energies favour large dipoles more than r²SCAN's do, so it probably exaggerates differences between layers. The slab's free faces can set its gap. The melt's height is fixed by an assumed volume for each oxide, which the added thickness mostly repeats.", "note": "This is one small glass. Its step scatters from glass to glass by 0.6 to 1.2 V, depending on the layer, so only the mean of many is a prediction. A state's shares are as the DFT code divides it among the atoms, and another division would give other shares.", "zero_of_the_shifts": "The blank only adds HfO₂ to HfO₂, which should shift nothing, yet its vacuum step lies 0.26 ± 0.05 V from that of the stack with no layer, for an unknown cause. So the zero of these shifts is unsure by about that much, and those from the blank were mostly more negative than the measured ones. This layer's mean shift is negative from the blank and positive from the stack with no layer, so the calculation doesn't show which way it moves a threshold.", "threshold_shift_of_all_cells_V": {"mean": -0.026, "standard_error": 0.066, "cells": 124, "mean_from_the_stack_with_no_layer": 0.25}, "r2SCAN": {"vacuum_step_hafnia_less_silica_eV": -0.756, "slab_gap_eV": 2.565, "highest_filled_state_shares": {"O": 0.95, "Si": 0.0, "Hf": 0.05, "In": 0.0}, "lowest_empty_state_shares": {"O": 0.57, "Si": 0.02, "Hf": 0.04, "In": 0.37}, "threshold_shift_V": -0.334, "largest_force_left_eV_per_angstrom": 0.104, "dopants": {"In": {"effective_coordination_number": 4.79, "oxygen_bond_angstrom": 2.127, "share_of_its_oxygens_on_Si": 0.36, "share_of_its_oxygens_on_Hf": 0.6}}, "Si_O_Si_bridges": 44, "oxygens_on_one_Si": 8, "O_O_bonds": 0}, "structure_from_the_learned_potentials": {"cell_angstrom": [10.5, 10.5, 29.0], "elements": "O O O Si O O Si Si O O O O O O Si O O Si Si O O O Si O O Si Si Si Si O O O Si Si O O O O O O O O O Si O Si O O O O O O Si Si Si O Si O Si O Si O O Si O Si Si O O O O O O O Hf Hf O O O Hf O O O Hf O Hf Hf O O O O Hf O Hf O O Hf O Hf O Hf O O Hf O Hf O O O O O O Hf O O O O Hf Hf Hf O O O O O Hf O Hf O O O Hf Hf Hf O O Hf O Hf O O O O O O O In O O In O In O O O In In O O O In In In O", "tags": "01010100010011000111100111110000001010000111001100110011100000001111001121211112211112222111111121111222212212222111221122211112121121122122112111111111111111111111", "positions_angstrom": [[1.491, 1.993, 8.983], [1.933, 4.004, 10.386], [9.067, 2.102, 5.477], [5.085, 9.054, 11.727], [9.126, 8.83, 7.634], [2.896, 7.726, 10.557], [10.117, 4.784, 8.358], [3.852, 3.66, 6.646], [1.049, 8.034, 7.701], [5.237, 8.653, 10.163], [8.272, 7.332, 5.634], [5.706, 0.946, 8.204], [7.37, 2.296, 9.744], [0.262, 10.142, 9.221], [5.2, 6.271, 7.26], [8.322, 10.027, 5.439], [3.523, 3.583, 8.206], [0.623, 1.014, 9.982], [1.786, 4.827, 11.743], [1.018, 4.103, 13.0], [9.028, 9.88, 12.607], [2.605, 4.09, 5.734], [10.39, 8.672, 8.637], [1.579, 0.673, 11.266], [0.89, 6.177, 11.511], [8.356, 2.389, 11.034], [7.719, 10.229, 11.732], [9.947, 6.411, 10.77], [1.323, 4.971, 6.108], [8.034, 4.657, 5.831], [4.728, 7.453, 6.255], [4.507, 6.543, 8.708], [7.152, 0.854, 8.955], [3.943, 8.838, 6.55], [4.082, 10.312, 11.833], [4.949, 4.838, 6.556], [9.872, 4.981, 9.923], [9.481, 3.463, 7.655], [6.614, 1.457, 5.758], [8.233, 0.871, 7.736], [0.058, 4.29, 5.369], [7.581, 10.227, 10.086], [1.048, 3.845, 15.9], [4.008, 7.939, 9.372], [1.112, 4.947, 7.736], [1.286, 8.006, 6.089], [9.798, 1.782, 10.572], [3.648, 2.082, 10.535], [4.82, 10.1, 6.124], [6.773, 6.34, 7.522], [8.827, 6.474, 11.885], [10.028, 7.729, 9.875], [9.26, 3.594, 6.037], [5.319, 1.043, 6.614], [2.728, 2.938, 9.47], [4.594, 7.719, 12.544], [3.089, 1.082, 11.72], [9.29, 6.03, 7.719], [9.034, 8.709, 6.01], [0.013, 8.662, 5.361], [8.076, 6.075, 6.638], [2.578, 8.879, 5.7], [1.52, 6.485, 5.611], [8.101, 0.973, 6.113], [6.511, 9.399, 12.357], [3.09, 7.106, 12.086], [9.394, 0.107, 14.069], [2.341, 7.546, 13.439], [3.565, 8.89, 8.129], [4.25, 2.17, 6.218], [3.006, 1.706, 13.233], [7.528, 1.33, 12.082], [6.94, 5.463, 22.933], [2.321, 1.344, 15.974], [4.228, 5.7, 23.033], [4.721, 9.0, 19.341], [2.773, 6.779, 19.999], [5.551, 6.609, 15.862], [10.186, 6.219, 14.786], [4.345, 1.797, 23.072], [8.252, 0.348, 23.075], [8.344, 7.657, 18.815], [0.465, 1.792, 17.924], [9.68, 9.093, 19.376], [5.634, 0.375, 19.637], [7.01, 7.39, 22.247], [1.446, 3.656, 21.464], [5.307, 7.413, 23.466], [0.026, 3.58, 23.052], [7.981, 0.523, 14.933], [5.463, 0.989, 16.728], [1.936, 3.286, 17.815], [8.418, 4.105, 14.807], [1.715, 0.192, 17.806], [8.331, 1.37, 20.702], [2.508, 5.473, 17.726], [9.603, 9.17, 22.868], [6.056, 9.132, 17.789], [4.036, 5.265, 19.224], [3.57, 5.474, 14.611], [5.198, 2.029, 18.469], [8.069, 8.148, 23.639], [8.355, 6.273, 21.102], [9.218, 5.2, 22.627], [5.735, 2.046, 21.639], [3.94, 7.689, 14.866], [2.759, 2.206, 21.991], [4.938, 5.487, 21.218], [0.272, 7.335, 19.762], [2.374, 5.112, 22.47], [3.023, 0.089, 23.232], [8.527, 9.103, 21.158], [6.43, 3.968, 21.485], [10.17, 4.045, 18.383], [3.422, 9.618, 20.914], [3.06, 9.082, 18.236], [10.302, 6.86, 23.113], [4.218, 9.026, 22.702], [6.826, 7.239, 17.38], [7.283, 0.01, 16.931], [4.676, 3.747, 23.547], [5.536, 0.107, 23.193], [8.063, 3.387, 22.531], [0.917, 10.301, 19.684], [3.121, 1.552, 18.522], [9.196, 5.76, 19.286], [5.424, 3.725, 19.598], [9.43, 1.892, 22.409], [0.005, 6.454, 17.335], [0.25, 0.442, 23.02], [8.121, 3.97, 19.971], [9.013, 2.31, 19.003], [6.872, 0.207, 21.567], [1.76, 7.322, 18.213], [4.44, 9.541, 14.801], [2.921, 7.44, 22.928], [1.732, 0.31, 21.499], [2.379, 7.592, 16.123], [1.338, 6.917, 21.721], [5.843, 8.861, 21.299], [0.32, 2.03, 20.878], [0.085, 5.179, 21.024], [0.88, 8.886, 21.835], [7.951, 8.555, 16.236], [2.429, 3.91, 19.705], [8.336, 3.598, 12.075], [7.545, 2.442, 14.008], [0.452, 9.01, 17.597], [7.89, 5.506, 17.546], [1.29, 2.338, 14.366], [9.956, 1.616, 13.8], [5.022, 4.514, 15.627], [3.242, 5.491, 11.976], [4.178, 3.653, 17.37], [10.415, 9.706, 14.866], [1.682, 5.776, 15.249], [9.959, 8.046, 15.944], [5.563, 2.778, 14.571], [7.374, 2.094, 17.877], [8.748, 0.043, 18.325], [9.406, 5.04, 13.208], [4.23, 1.051, 15.035], [9.526, 4.734, 16.435], [5.238, 6.928, 18.789]]}, "structure_after_r2SCAN": {"cell_angstrom": [10.5, 10.5, 29.0], "elements": "O O O Si O O Si Si O O O O O O Si O O Si Si O O O Si O O Si Si Si Si O O O Si Si O O O O O O O O O Si O Si O O O O O O Si Si Si O Si O Si O Si O O Si O Si Si O O O O O O O Hf Hf O O O Hf O O O Hf O Hf Hf O O O O Hf O Hf O O Hf O Hf O Hf O O Hf O Hf O O O O O O Hf O O O O Hf Hf Hf O O O O O Hf O Hf O O O Hf Hf Hf O O Hf O Hf O O O O O O O In O O In O In O O O In In O O O In In In O", "tags": "01010100010011000111100111110000001010000111001100110011100000001111001121211112211112222111111121111222212212222111221122211112121121122122112111111111111111111111", "positions_angstrom": [[1.491, 1.993, 8.983], [1.957, 4.0, 10.35], [9.067, 2.102, 5.477], [5.206, 9.048, 11.666], [9.126, 8.83, 7.634], [2.945, 7.786, 10.546], [10.117, 4.784, 8.358], [3.852, 3.66, 6.646], [1.049, 8.034, 7.701], [5.323, 8.638, 10.1], [8.272, 7.332, 5.634], [5.706, 0.946, 8.204], [7.389, 2.29, 9.743], [0.288, 10.131, 9.215], [5.2, 6.271, 7.26], [8.322, 10.027, 5.439], [3.523, 3.583, 8.206], [0.664, 0.992, 9.984], [1.85, 4.854, 11.685], [1.138, 4.116, 12.951], [9.178, 9.883, 12.479], [2.605, 4.09, 5.734], [10.39, 8.672, 8.637], [1.666, 0.641, 11.229], [0.927, 6.186, 11.463], [8.402, 2.371, 11.013], [7.817, 10.212, 11.686], [9.967, 6.414, 10.761], [1.323, 4.971, 6.108], [8.034, 4.657, 5.831], [4.728, 7.453, 6.255], [4.507, 6.543, 8.708], [7.152, 0.854, 8.955], [3.943, 8.838, 6.55], [4.204, 10.306, 11.746], [4.949, 4.838, 6.556], [9.88, 4.982, 9.919], [9.481, 3.463, 7.655], [6.614, 1.457, 5.758], [8.233, 0.871, 7.736], [0.058, 4.29, 5.369], [7.615, 10.219, 10.05], [1.313, 3.865, 15.78], [4.049, 7.954, 9.358], [1.112, 4.947, 7.736], [1.286, 8.006, 6.089], [9.835, 1.752, 10.548], [3.7, 2.066, 10.463], [4.82, 10.1, 6.124], [6.773, 6.34, 7.522], [8.856, 6.465, 11.882], [10.02, 7.733, 9.869], [9.26, 3.594, 6.037], [5.319, 1.043, 6.614], [2.739, 2.924, 9.452], [4.71, 7.702, 12.462], [3.186, 1.061, 11.655], [9.29, 6.03, 7.719], [9.034, 8.709, 6.01], [0.013, 8.662, 5.361], [8.076, 6.075, 6.638], [2.578, 8.879, 5.7], [1.52, 6.485, 5.611], [8.101, 0.973, 6.113], [6.637, 9.346, 12.313], [3.185, 7.122, 12.04], [9.612, 0.11, 13.925], [2.464, 7.544, 13.4], [3.565, 8.89, 8.129], [4.25, 2.17, 6.218], [3.159, 1.716, 13.142], [7.595, 1.302, 12.058], [7.247, 5.488, 22.774], [2.574, 1.375, 15.86], [4.534, 5.726, 22.874], [5.018, 9.01, 19.198], [3.085, 6.809, 19.844], [5.822, 6.653, 15.71], [10.404, 6.221, 14.668], [4.651, 1.823, 22.913], [8.558, 0.374, 22.916], [8.652, 7.684, 18.654], [0.753, 1.81, 17.78], [9.983, 9.116, 19.227], [5.939, 0.39, 19.46], [7.316, 7.416, 22.088], [1.752, 3.682, 21.305], [5.613, 7.438, 23.307], [0.332, 3.606, 22.893], [8.224, 0.519, 14.819], [5.747, 1.009, 16.565], [2.23, 3.307, 17.68], [8.622, 4.068, 14.777], [2.015, 0.212, 17.67], [8.638, 1.385, 20.545], [2.82, 5.5, 17.557], [9.909, 9.196, 22.709], [6.336, 9.142, 17.632], [4.347, 5.29, 19.08], [3.823, 5.51, 14.458], [5.496, 2.053, 18.319], [8.375, 8.174, 23.48], [8.662, 6.298, 20.943], [9.525, 5.225, 22.468], [6.042, 2.072, 21.48], [4.196, 7.712, 14.755], [3.065, 2.232, 21.832], [5.245, 5.513, 21.059], [0.578, 7.364, 19.616], [2.68, 5.138, 22.311], [3.329, 0.115, 23.073], [8.834, 9.129, 20.999], [6.736, 3.994, 21.326], [10.481, 4.067, 18.254], [3.726, 9.65, 20.754], [3.359, 9.104, 18.091], [10.608, 6.885, 22.954], [4.524, 9.052, 22.543], [7.126, 7.262, 17.234], [7.566, 0.028, 16.818], [4.982, 3.773, 23.388], [5.842, 0.133, 23.034], [8.37, 3.413, 22.372], [1.21, 10.328, 19.534], [3.413, 1.568, 18.391], [9.505, 5.786, 19.151], [5.721, 3.744, 19.442], [9.736, 1.917, 22.25], [0.306, 6.473, 17.198], [0.557, 0.468, 22.861], [8.436, 3.982, 19.822], [9.332, 2.316, 18.861], [7.178, 0.233, 21.408], [2.065, 7.343, 18.067], [4.642, 9.572, 14.627], [3.228, 7.466, 22.769], [2.038, 0.336, 21.34], [2.65, 7.616, 16.005], [1.644, 6.943, 21.562], [6.149, 8.887, 21.14], [0.613, 2.071, 20.707], [0.395, 5.207, 20.862], [1.186, 8.912, 21.676], [8.231, 8.58, 16.087], [2.736, 3.944, 19.548], [8.428, 3.582, 12.046], [7.719, 2.431, 13.972], [0.75, 9.031, 17.44], [8.173, 5.525, 17.418], [1.466, 2.331, 14.291], [10.156, 1.621, 13.644], [5.265, 4.565, 15.504], [3.312, 5.517, 11.86], [4.453, 3.646, 17.21], [10.664, 9.715, 14.684], [1.925, 5.801, 15.11], [10.237, 8.068, 15.813], [5.741, 2.823, 14.426], [7.662, 2.096, 17.743], [9.06, 0.065, 18.17], [9.522, 5.036, 13.168], [4.464, 1.084, 14.913], [9.802, 4.743, 16.333], [5.546, 6.948, 18.641]]}, "run_times": ["melt and quench of 2 cells with the learned potential PET-MAD, 64 runs (164 atoms): 2,241 to 4,167 s each on 4 vCPUs (AMD EPYC, Intel Xeon).", "r²SCAN relaxation, 127 runs (164 atoms): 98 to 1,196 s each on 16 vCPUs (AMD EPYC, Intel Xeon).", "HSE06 single point, 4 runs (164 atoms): 420 to 508 s each on 16 vCPUs (AMD EPYC)."]}